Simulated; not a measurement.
{"subject": "Diffusion of one Os adatom on Pt(100)", "series": ["Adatoms on Pt(100), in which the adatom changes", "Os adatoms on metals' fcc (100) faces, in which the substrate's metal changes"], "substrate": "The cell has Pt₈₀ and one adatom, in 11.10 × 11.10 Å at 90°, and is 23.4 Å high. It was cut from the fcc crystal (a = 3.926 Å in r²SCAN+rVV10), with close-packed rows along x, and its lowest 32 atoms are held. The clean slab was relaxed in each semilocal method, also from one random shake, which found nothing lower by over 0.02 eV. No other reconstruction was tried, whatever the real face does.", "method": {"r²SCAN+rVV10": "Plane-wave PAW in the DFT code, with a cutoff of 570 eV (the middle of a smooth one), 3 × 3 k-points centred on Γ, Gaussian smearing of 0.15 eV extrapolated to zero, and a dipole correction. Spin is collinear, with a free moment. Each site and saddle is converged to 0.03 eV/Å on DFT's own forces, and each saddle's DFT curvature along its path is negative or nearly zero, unless a doubt says otherwise. Forces had an SCF tolerance of 1e-6 eV an atom, which is looser than the default. Each energy had the default, and the program's search for lower electronic states.", "PBEsol": "Converged in the same way at its own lattice constant (-0.2%), with a cutoff of 420 eV. Its points began at r²SCAN+rVV10's, and it had no search of its own for other sites or paths.", "RPBE": "Converged in the same way at its own lattice constant (+1.7%), with a cutoff of 420 eV. Its points began at r²SCAN+rVV10's, and it had no search of its own for other sites or paths.", "search": "The learned potential PET-MAD-S v1.6.0, corrected to this case's 19 r²SCAN+rVV10 points, proposed the structures. From 5 unlike places it found 1 site and traced 1 path between sites, and 2 exchanges with one surface atom, of which DFT followed the lowest if it came within about 0.6 eV of the hops. Every energy here is DFT's, but which sites a saddle joins, and the stability of each point in other directions, rest on that corrected potential.", "left_out": "The energies have no zero-point or thermal part, and no spin–orbit coupling. The cell is neutral, and the surface has no defects but those named."}, "known_errors": ["Against 87 measured barriers on flat faces, mostly of metals, r²SCAN+rVV10's median error is 26% (0.08 eV), more often too high than too low, which misses our mark of 20%. Between cases that share an adatom or a substrate and differ by over 0.1 eV, it has the right order in 169 of 186 pairs, with a mean error of 47% of the mean difference. The measurements have errors too, and those of different laboratories sometimes differ severalfold. On the 67 that all three have, the median errors are 25% in r²SCAN+rVV10, 26% in PBEsol and 19% in RPBE.", "Against 26 measured adsorption energies of metal atoms, nearly all on metals, r²SCAN+rVV10's median error is 26% (0.53 eV; always guessing the measured median gives 15%), and it binds too strongly in 21. That misses our mark of 10%.", "A harder search from other starts, begun on another potential, was made for 24 random cases of this sort. It changed none of 31 barriers by over 0.03 eV, and 2 more had a value in only one of the searches. Rearranged structures are only met by chance, and it met one over 0.1 eV below the usual search's lowest in 1 of those cases. In one its lowest site was 1.6 eV (20%) higher.", "In 15 random cases on flat metals, two more layers with a finer k-mesh and more vacuum changed barriers by a mean of 0.01 eV (2% of their mean size) and at most 0.03 eV, and adsorption energies by a mean of 0.04 eV (1% or less of their mean size) and at most 0.14 eV. In 1 case the larger cell gave no barrier. In one more the two cells' lowest sites were unlike structures, 2.8 eV apart.", "In 11 random cases on flat metals, a wider cell changed barriers by a mean of 0.01 eV (3% of their mean size) and at most 0.07 eV, and adsorption energies by a mean of 0.04 eV (1% of their mean size) and at most 0.11 eV. In one more the two cells' lowest sites were unlike structures, 1.1 eV apart."], "meanings": "An adsorption energy is from the clean slab and the free atom, and is negative where the atom binds. A barrier for hopping is the highest saddle on the lowest route that was found from the adatom's lowest site to a copy of it, less that site's energy. A structure counts as rearranged, and not as a site, if an atom of the slab has left its place, or if the adatom lies over 2 Å below where it would touch the slab from above (by covalent radii). In an exchange the adatom takes a surface atom's place, and that atom becomes the adatom. Its barrier also counts from the lowest site.", "doubts": ["Some of these results are doubtful; see the notes after them."], "energies_eV": {"barrier for hopping, in the easiest direction": {"r²SCAN+rVV10": 1.611, "PBEsol": 1.689, "RPBE": 1.461}, "barrier for exchange with a surface atom": {"r²SCAN+rVV10": 0.181, "PBEsol": 0.068, "RPBE": 0.066}, "adsorption energy": {"r²SCAN+rVV10": -6.814, "PBEsol": -7.287, "RPBE": -5.775}, "adsorption energy in the rearranged structure": {"r²SCAN+rVV10": -7.194}}, "agreement_between_methods": ["The barrier for hopping spans 0.228 eV among these 3 methods, or 14% of their mean size.", "The adsorption energy spans 1.512 eV among these 3 methods, or 23% of their mean size.", "Of the easiest hop and exchange, exchange is lower in r²SCAN+rVV10, PBEsol and RPBE.", "They agree on the sign of each energy that more than one of them gives."], "rates_per_second": {"about": "At 25, 100, 250 and 400 °C, for crossing one copy of that saddle from the site that its barrier counts from, by transition-state theory with no tunnelling or recrossing. Every method takes r²SCAN+rVV10's prefactors, which treat the adatom alone, on a held slab, as a quantum harmonic oscillator. The prefactors haven't been checked against measurements, and an error of 0.1 eV in a barrier changes a rate 49-fold at 25 °C and 5.6-fold at 400 °C.", "hopping, in the easiest direction": {"prefactor": "2.7e12, 2.7e12, 2.7e12, 2.7e12 (from vibrations of 3.6, 3.6 and 4.0 THz at the site, and 4.2 and 4.6 THz across the saddle)", "r²SCAN+rVV10": "1.6e-15, 4.7e-10, 8.2e-4, 2.3e0", "PBEsol": "7.6e-17, 4.2e-11, 1.4e-4, 6.1e-1", "RPBE": "5.4e-13, 5.0e-8, 2.3e-2, 3.1e1", "fastest_over_slowest": "7.1e3, 1.2e3, 1.6e2, 51"}, "exchange with a surface atom": {"prefactor": "2.7e12, 2.7e12, 2.7e12, 2.7e12 (assumed to be that for hopping in the easiest direction, so these rates may be tenfold off or more)", "note": "The barrier is under 3 kT from 25 °C in PBEsol and RPBE. The motion is then no longer by separate hops, and the rate is only a scale.", "r²SCAN+rVV10": "2.4e9, 9.7e9, 4.9e10, 1.2e11", "PBEsol": "1.9e11, 3.3e11, 6.0e11, 8.3e11", "RPBE": "2.1e11, 3.5e11, 6.2e11, 8.6e11", "fastest_over_slowest": "88, 36, 13, 7.3"}}, "routes_in_r²SCAN+rVV10": {"barrier for hopping, in the easiest direction": "Routes of this height span the whole plane. On the corrected potential one of them has 1 move, of 2.8 Å, and advances by (2.8, 0.0) Å.", "barrier for exchange with a surface atom": "On the corrected potential the Pt atom that is pushed out ends 3.8 Å from where the adatom was."}, "sites_and_saddles_in_r²SCAN+rVV10": {"lowest site": {"place": "a fourfold hollow", "nearest_neighbours_A": "4 Pt at 2.49", "height_over_the_clean_slab's_outermost_atom_A": 1.48, "most_displaced_atom_of_the_slab": "Pt, by 0.19 Å", "adatom's_Bader_charge_e": 0.43, "adatom's_Hirshfeld_moment_muB": 2.52, "cell's_moment_muB": 5.34, "change_in_the_work_function_eV": -0.31, "atoms_around_the_adatom_A": "Os 0.00 0.00 0.00; Pt 1.48 1.48 -1.34; Pt 1.48 -1.48 -1.34; Pt -1.48 1.48 -1.35; Pt -1.48 -1.48 -1.34; Pt 0.00 0.00 -3.34"}, "saddle of the hop": {"energy_over_the_lowest_site_eV": 1.611, "place": "a bridge", "nearest_neighbours_A": "2 Pt at 2.37", "height_over_the_clean_slab's_outermost_atom_A": 1.8, "most_displaced_atom_of_the_slab": "Pt, by 0.26 Å", "adatom's_Bader_charge_e": 0.42, "adatom's_Hirshfeld_moment_muB": 2.96, "cell's_moment_muB": 5.08, "change_in_the_work_function_eV": -0.51, "adatom's_rough_share_of_the_motion_along_the_path": 0.91, "atoms_around_the_adatom_A": "Os 0.00 0.00 0.00; Pt -1.63 0.00 -1.71; Pt 1.63 0.00 -1.71; Pt -1.40 2.78 -1.75; Pt 1.40 2.78 -1.75; Pt -1.40 -2.78 -1.75; Pt 1.40 -2.78 -1.75; Pt 0.00 1.35 -3.64; Pt 0.00 -1.36 -3.64"}, "saddle of the exchange": {"energy_over_the_lowest_site_eV": 0.181, "nearest_neighbours_A": "1 Pt at 2.38, 2 Pt at 2.45, 1 Pt at 2.58", "height_over_the_clean_slab's_outermost_atom_A": 1.19, "most_displaced_atom_of_the_slab": "Pt, by 0.85 Å", "adatom's_Bader_charge_e": 0.45, "adatom's_Hirshfeld_moment_muB": 2.11, "cell's_moment_muB": 3.42, "change_in_the_work_function_eV": -0.14, "adatom's_rough_share_of_the_motion_along_the_path": 0.26, "atoms_around_the_adatom_A": "Os 0.00 0.00 0.00; Pt -1.62 -1.62 -0.67; Pt -1.27 1.79 -1.07; Pt 1.79 -1.27 -1.07; Pt 1.66 1.66 -1.07; Pt 0.20 0.20 -2.95; Pt -2.49 0.22 -3.00; Pt 0.21 -2.49 -3.00"}, "end of the exchange": {"nearest_neighbours_A": "1 Pt at 2.48, 1 Pt at 2.64, 3 Pt at 2.66, 2 Pt at 2.67, 1 Pt at 2.86, 1 Pt at 2.87", "height_over_the_clean_slab's_outermost_atom_A": -0.09, "most_displaced_atom_of_the_slab": "Pt, by 2.42 Å, with its neighbours 1 Os at 2.48, 2 Pt at 2.61, 1 Pt at 2.66 Å", "place": "in the place of the atom that it pushed out", "adatom's_Bader_charge_e": 0.53, "adatom's_Hirshfeld_moment_muB": 0.86, "cell's_moment_muB": 2.27, "change_in_the_work_function_eV": -0.24, "atoms_around_the_adatom_A": "Os 0.00 0.00 0.00; Pt -1.28 -1.28 1.70; Pt -1.39 -1.39 -1.77; Pt -1.38 1.36 -1.81; Pt 1.36 -1.38 -1.81; Pt 0.01 2.66 0.12; Pt 2.66 0.01 0.12; Pt 1.37 1.37 -1.83; Pt -2.86 0.11 0.15; Pt 0.11 -2.86 0.15; Pt -0.01 -0.01 -3.80; Pt 2.78 2.78 0.11; Pt -2.79 2.82 0.11; Pt 2.82 -2.79 0.11; Pt -2.81 -2.81 0.17"}}, "clean_surface": {"work_function_eV": {"r²SCAN+rVV10": 5.83, "PBEsol": 5.8, "RPBE": 5.51}, "top_layer's_d_band_centre_from_the_Fermi_level_eV": {"r²SCAN+rVV10": {"Pt": -2.22}}}, "free_atom": {"moment_muB": {"r²SCAN+rVV10": 4.0, "PBEsol": 4.0, "RPBE": 4.0}}, "notes_on_the_results": {"doubts": ["The search met a structure in which the atom has gone beneath the surface, or displaced or reacted with its atoms, and which is 0.38 eV lower in r²SCAN+rVV10. So any barriers are those of a metastable adatom. In r²SCAN+rVV10 that structure is the exchange's end."]}, "run_times": ["r²SCAN+rVV10 relaxation of a bulk metal in the DFT code (1 atoms): 10 s on 8 vCPUs (AMD EPYC).", "r²SCAN+rVV10 relaxation of a clean slab (80 atoms): 942 s on 16 vCPUs (AMD EPYC).", "search for sites and paths on the learned potential PET-MAD-S v1.6.0 (81 atoms): 202 s on 8 vCPUs (Intel Xeon).", "r²SCAN+rVV10 single points that steer the search in the DFT code, 5 runs (81 atoms): 16 to 29 s each on one H100.", "search for sites and paths on the learned potential PET-MAD-S v1.6.0, corrected to the DFT points so far, 3 runs (81 atoms): 163 to 240 s each on 8 vCPUs (AMD EPYC, Intel Xeon).", "r²SCAN+rVV10 points that settle a minimum, and its search for lower states, in the DFT code, 2 runs (81 atoms): 68 to 69 s each on one H100.", "r²SCAN+rVV10 points that settle a saddle, and its search for lower states, in the DFT code, 2 runs (81 atoms): 100 to 102 s each on one H100.", "r²SCAN+rVV10 single point of a clean slab, with the search for lower states, in the DFT code (80 atoms): 872 s on 16 vCPUs (AMD EPYC).", "r²SCAN+rVV10 states of a free atom in the DFT code (1 atoms): 363 s on 8 vCPUs (AMD EPYC).", "r²SCAN+rVV10 single points for the adatom's vibrations in the DFT code, 2 runs (81 atoms): 60 to 65 s each on one H100.", "PBEsol relaxation of a bulk metal in the DFT code (1 atoms): 7 s on 8 vCPUs (AMD EPYC).", "PBEsol relaxation of a clean slab, 2 runs (80 atoms): 21 to 359 s each on 16 vCPUs (AMD EPYC).", "PBEsol single point of a clean slab, with the search for lower states, in the DFT code (80 atoms): 288 s on 16 vCPUs (AMD EPYC).", "PBEsol states of a free atom in the DFT code (1 atoms): 23 s on 8 vCPUs (AMD EPYC).", "PBEsol points that settle a minimum, and its search for lower states, in the DFT code (81 atoms): 48 s on one H100.", "PBEsol points that settle a saddle, and its search for lower states, in the DFT code, 2 runs (81 atoms): 40 to 76 s each on one H100.", "RPBE relaxation of a bulk metal in the DFT code (1 atoms): 8 s on 8 vCPUs (AMD EPYC).", "RPBE relaxation of a clean slab, 2 runs (80 atoms): 20 to 306 s each on 16 vCPUs (AMD EPYC).", "RPBE single point of a clean slab, with the search for lower states, in the DFT code (80 atoms): 298 s on 16 vCPUs (AMD EPYC).", "RPBE states of a free atom in the DFT code (1 atoms): 55 s on 8 vCPUs (AMD EPYC).", "RPBE points that settle a minimum, and its search for lower states, in the DFT code (81 atoms): 32 s on one H100.", "RPBE points that settle a saddle, and its search for lower states, in the DFT code, 2 runs (81 atoms): 51 to 86 s each on one H100."]}